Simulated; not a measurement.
{"property": "hyperfine couplings of a paramagnetic defect, as ESR and ENDOR would see them", "host": "zinc-blende GaAs", "formula": "GaAs", "defect": "Ni on a site of Ga", "symbol": "Ni_Ga", "charge": -1, "spin_S": "1", "method": "HSE06 in the plane-wave PAW program VASP 6.6.1 (a patched build), in a supercell at a fixed spin. The starting structure and the spin came from an earlier search over sites, shapes and spins, in r²SCAN and HSE06 in our DFT code.", "no_result": "Its calculation didn't finish. So it has no couplings here, which says nothing of the real defect's.", "run_times": ["an HSE06 relaxation and hyperfine couplings in VASP, with no result as it passed its time limit: 60,004 s on 32 vCPUs (AMD EPYC)."]}